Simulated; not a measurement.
{"film": "amorphous In–Ga–Zn oxide (In:Ga:Zn = 3:1:2)", "defect": "an oxygen vacancy", "method": "Plane-wave PAW DFT in VASP 6.6.1, with the potentials In_d, Ga_d_GW, Zn, O and H, at 450 eV, in a periodic amorphous cell of about 72 metal atoms, made self-consistent at the one k-point (¼, ¼, ¼). Each run begins with a rough one in PBEsol, which in a charged cell gives a BRMIX warning, as it starts from neutral atoms. Every run is a single point at a structure that r²SCAN relaxed in our DFT code, in a cell that a learned potential had quenched. A defect's structure is a minimum from a search about one site. It needn't be the lowest there, nor its charge the stable one. The cell has one defect for about 100 O, and a uniform background cancels any charge. Its O are matched to the perfect film's by the least movement, which also names any vacant site, and a distance from the defect is from the nearest of that site and its H. r²SCAN and LAK are meta-GGAs, and HSE06 is a screened hybrid. A hyperfine coupling, as ESR or ENDOR sees it, is between the cell's one unpaired electron and a nucleus, with the atoms at rest, scalar relativity and no spin–orbit coupling. It has an isotropic (Fermi contact) part and a dipolar one, and its principal values include both. The core's polarisation is included for O, and left out for the metals. The nuclear g-factors are 5.586 for ¹H, −0.758 for ¹⁷O, 1.231 for ¹¹⁵In, 1.344 for ⁶⁹Ga and 0.350 for ⁶⁷Zn, from PySCF's table. An atom's spin is that within its own sphere, so the atoms' spins add up to less than one, and H's small sphere holds only about 37% of a neutral H atom's. The spread is the share of the atoms over which the spin lies, by the participation ratio of their spins' sizes. The pattern's standard deviation is that in field of all the ESR lines together, resolved splittings included, from the couplings of all the cell's In, Ga and H, taken as those isotopes, over all directions, at a g of 2 and in a much greater field. It isn't one line's width, and where one nucleus gives most of it, ESR may see separate lines. In, Ga and Zn count as bonded to O within 2.65, 2.35 and 2.5 Å, and to H within 2.45, 2.2 and 2.25, and H to O within 1.3.", "film's_making": "The film is modelled by 7 cubic, periodic and stoichiometric cells of 168 atoms, with no surface and no hydrogen of their own. A learned potential cooled each from a melt, at 10 K/ps from 1,900 to 700 K, at no pressure. 1 more of this film's cells was dropped for beginning to crystallise. r²SCAN relaxed the cells to zero pressure, though a cube keeps a shear stress of about 1 GPa, and aged them: it put a vacancy (neutral, and +2) or a proton at each O, or a hydride beside each metal atom, relaxed, undid that and relaxed again, and kept any form that was over 0.04 eV lower with no O–O or metal–metal bond. A wider search can still find lower ones. A sputtered or ALD film isn't made so, and its structure may differ.", "known_errors": "Such a form is almost never the stable one, and many sites have none. Of about 2,100, 99% lay over the mean of the two neighbouring charges in HSE06, and a neutral H atom by 1.7 to 3.2 eV. In eight small radicals in r²SCAN, each element's largest principal values were on average within 3% of those of PySCF with all electrons. In another, whose spin lies in a p orbital of O, r²SCAN's isotropic part there was 50% too large, and HSE06's 4%. At a Zn with spin in its d shell, the core's term that is left out can exceed the isotropic coupling. In six defects' cells in r²SCAN, four k-points moved the largest isotropic coupling by at most 3%, though in three the gap closed, so a larger cell, which wasn't tried, might not hold the electron so. LAK's and HSE06's values are at r²SCAN's structure, and would differ at their own. No second code has repeated a film.", "lab_check": "Against the largest principal values at ten nuclei, of interstitial Zn in ZnSe, H in CaF₂, muonium in MgO and the radicals ZnH, GaO and InO, HSE06's median miss was 5%, with eight within 30%, which passes our bars of 15% and three quarters. r²SCAN's was 5%, and LAK's 6%. But the only Ga and In among them, in GaO and InO, were 46 and 68% too small in HSE06, 30 and 44% in r²SCAN, and 10 and 12% in LAK. We found no measured coupling of a vacancy, or in a film.", "series": "Hyperfine couplings: oxygen vacancies in amorphous In–Ga–Zn oxide (In:Ga:Zn = 3:1:2)", "cell": {"name": "cell 6, site 90", "atoms_with_no_defect": "In36 Ga12 Zn24 O96", "side_Å": 12.86, "film's_density_g/cm³": 6.19}, "charge": "+1", "metals_about_the_vacant_site_in_the_perfect_film": "In3", "atoms_within_4_Å_of_the_defect_or_described_below,_by_their_numbers_in_this_cell,_xyz_in_Å": "the vacant site: 0.00 0.00 0.00; In 26: 0.14 1.96 0.60; In 2: -1.71 0.47 -1.44; O 132: -1.99 -1.42 -0.52; O 149: 2.85 0.27 -0.07; O 126: 1.10 2.34 -1.27; In 9: 2.42 -1.63 -0.65; O 150: -1.84 2.32 -0.60; O 117: -0.49 0.60 -3.17; Zn 63: -1.02 -2.98 -1.28; Zn 65: 1.62 1.12 -2.82; O 159: 0.96 -3.09 -1.31; O 130: 1.91 2.37 1.84; O 111: 2.30 -0.84 -2.63; O 161: -1.27 0.91 3.46; Zn 57: 3.00 2.29 -0.44; O 78: 2.60 -2.58 1.12; Ga 40: -3.44 -1.68 0.61; O 102: 2.74 -0.07 2.82; In 6: 1.02 4.45 -1.81; In 35: 2.04 4.48 1.77", "about_this_form": ["In r²SCAN this form's highest filled level lies over the conduction edge or within 0.6 eV of it, so in a larger cell the band may take its electrons."], "electrons": "one more than O²⁻, OH⁻, H⁻ and H₂ need", "spin's_spread": {"r²SCAN": 0.039, "LAK": 0.036, "HSE06": 0.031}, "atom_with_the_most_spin_in_its_sphere": {"r²SCAN": "In 26", "LAK": "In 26", "HSE06": "In 26"}, "nuclei,_which_are_any_H_and_the_atoms_with_the_most_spin_or_contact_density": [{"nucleus": "¹¹⁵In of atom 26", "neighbours": "O at 2.13, 2.13, 2.20 and 2.33 Å; nearest metal Zn at 3.07 Å", "from_the_defect_Å": 2.05, "in_the_perfect_film": "O at 2.09, 2.10, 2.12, 2.19 and 2.26 Å; nearest metal Zn at 3.06 Å", "moved_from_there_Å": 0.1, "spin_in_s,_p_and_d": {"r²SCAN": "0.137 0.077 -0.001", "LAK": "0.148 0.085 -0.004", "HSE06": "0.163 0.077 0.002"}, "isotropic_coupling_MHz": {"r²SCAN": 4277, "LAK": 4376, "HSE06": 4644}, "principal_values_MHz": {"r²SCAN": [4197, 4201, 4432], "LAK": [4290, 4295, 4545], "HSE06": [4558, 4562, 4810]}}, {"nucleus": "¹⁷O of atom 150", "neighbours_(and_how_many_O_each_metal_has)": "Zn at 1.99 Å (4 O), In at 2.03 Å (4 O), In at 2.33 Å (4 O), In at 2.38 Å (6 O)", "from_the_defect_Å": 3.02, "in_the_perfect_film": "Zn at 1.99 Å (4 O), In at 2.06 Å (5 O), In at 2.26 Å (5 O), In at 2.39 Å (6 O)", "moved_from_there_Å": 0.08, "spin_in_s,_p_and_d": {"r²SCAN": "0.010 0.087 0.000", "LAK": "0.010 0.092 0.000", "HSE06": "0.011 0.089 0.000"}, "isotropic_coupling_MHz": {"r²SCAN": -88, "LAK": -91, "HSE06": -96}, "principal_values_MHz": {"r²SCAN": [-70, -71, -122], "LAK": [-74, -75, -124], "HSE06": [-77, -78, -133]}}, {"nucleus": "¹⁷O of atom 126", "neighbours_(and_how_many_O_each_metal_has)": "Zn at 2.04 Å (5 O), Zn at 2.08 Å (5 O), In at 2.13 Å (4 O), In at 2.18 Å (6 O)", "from_the_defect_Å": 2.88, "in_the_perfect_film": "Zn at 2.04 Å (5 O), Zn at 2.07 Å (6 O), In at 2.12 Å (5 O), In at 2.15 Å (6 O)", "moved_from_there_Å": 0.1, "spin_in_s,_p_and_d": {"r²SCAN": "0.005 0.040 0.000", "LAK": "0.005 0.042 0.000", "HSE06": "0.006 0.040 0.000"}, "isotropic_coupling_MHz": {"r²SCAN": -43.2, "LAK": -43.3, "HSE06": -47.5}, "principal_values_MHz": {"r²SCAN": [-35.2, -35.3, -59.1], "LAK": [-35.3, -35.6, -58.8], "HSE06": [-39.0, -39.3, -64.3]}}, {"nucleus": "¹¹⁵In of atom 2", "neighbours": "O at 2.03, 2.10, 2.11 and 2.13 Å; nearest metal Zn at 2.99 Å", "from_the_defect_Å": 2.29, "in_the_perfect_film": "O at 2.06, 2.14, 2.15, 2.16 and 2.17 Å; nearest metal Zn at 2.94 Å", "moved_from_there_Å": 0.16, "spin_in_s,_p_and_d": {"r²SCAN": "0.015 0.007 0.005", "LAK": "0.013 0.005 0.005", "HSE06": "0.017 0.007 0.005"}, "isotropic_coupling_MHz": {"r²SCAN": 456, "LAK": 383, "HSE06": 483}, "principal_values_MHz": {"r²SCAN": [440, 444, 484], "LAK": [364, 369, 414], "HSE06": [464, 469, 514]}}, {"nucleus": "¹¹⁵In of atom 6", "neighbours": "O at 2.14, 2.16, 2.18, 2.19, 2.27 and 2.28 Å; nearest metal Zn at 3.24 Å", "from_the_defect_Å": 4.91, "in_the_perfect_film": "O at 2.14, 2.15, 2.16, 2.20, 2.25 and 2.29 Å; nearest metal In at 3.25 Å", "moved_from_there_Å": 0.06, "spin_in_s,_p_and_d": {"r²SCAN": "0.003 0.001 0.001", "LAK": "0.003 0.001 0.001", "HSE06": "0.004 0.001 0.001"}, "isotropic_coupling_MHz": {"r²SCAN": 104, "LAK": 85, "HSE06": 96}, "principal_values_MHz": {"r²SCAN": [102, 102, 107], "LAK": [83, 83, 88], "HSE06": [94, 95, 100]}}, {"nucleus": "¹¹⁵In of atom 35", "neighbours": "O at 2.07, 2.11, 2.15, 2.19, 2.28 and 2.54 Å; nearest metal Ga at 3.12 Å", "from_the_defect_Å": 5.23, "in_the_perfect_film": "O at 2.07, 2.12, 2.14, 2.17, 2.27 and 2.62 Å; nearest metal Ga at 3.13 Å", "moved_from_there_Å": 0.06, "spin_in_s,_p_and_d": {"r²SCAN": "0.003 0.000 0.000", "LAK": "0.003 0.000 0.000", "HSE06": "0.003 0.000 0.000"}, "isotropic_coupling_MHz": {"r²SCAN": 90.6, "LAK": 72.6, "HSE06": 84.7}, "principal_values_MHz": {"r²SCAN": [89.2, 89.8, 92.8], "LAK": [71.1, 71.6, 75.2], "HSE06": [83.3, 83.8, 87.0]}}], "ESR_pattern's_standard_deviation_mT": {"whole": {"r²SCAN": 441.9, "LAK": 451.2, "HSE06": 479.5}, "without_the_nucleus_that_adds_most": {"r²SCAN": 51.1, "LAK": 42.6, "HSE06": 52.5}}, "run_times": ["r²SCAN single point with spin, and hyperfine couplings, in VASP (167 atoms): 1,983 s on 16 vCPUs (AMD EPYC).", "LAK single point with spin, and hyperfine couplings, in VASP (167 atoms): 1,516 s on 16 vCPUs (Intel Xeon).", "HSE06 single point with spin, and hyperfine couplings, in VASP (167 atoms): 4,658 s on 32 vCPUs (AMD EPYC)."]}